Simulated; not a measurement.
{"formula": "Rh2O3", "space_group": "R-3c", "property": "effective masses", "method": {"name": "r²SCAN without spin–orbit coupling or phonons, as the bare bands' conductivity masses, averaged over each edge's carriers at 300 K", "program": "The DFT code and BoltzTraP2 26.3.1"}, "notes": ["A carrier's mass is the harmonic mean over directions.", "The distance to the next band is the least at one k-point, among the states within 0.1 eV of the edge.", "Coordinates of k are in the reciprocal axes of the conventional cell.", "The remaining notes are on the crystal's structure and ground state.", "A real form can lie above another if it is made at high pressure or temperature. DFT can also misrank two forms, as r²SCAN puts rutile above anatase, and hcp Co above bcc."], "caution": "Some of these results are doubtful; see the notes after them.", "structure": {"cell": {"a": 5.139, "c": 13.878}, "sites": [["Rh", "12c", 0, 0, 0.151], ["O", "18e", 0.2998, 0, 0.25]], "relaxed_in": "r²SCAN", "starting_structure": "a calculated one from the Materials Project"}, "values": {"electron_mass_mₑ": 2.3, "electron_masses_by_direction_mₑ": {"in the ab plane": 2.6, "along c": 1.9}, "electron_density_of_states_mass_mₑ": 6.7, "effective_density_of_conduction_states_at_300_K_per_cm3": 4.4e+20, "conduction_bottom_at": "zone-boundary point k = (0, 0.5, 1)", "distance_to_the_next_conduction_band_eV": 0.21, "hole_mass_mₑ": 3.1, "hole_masses_by_direction_mₑ": {"in the ab plane": 5.5, "along c": 1.6}, "hole_density_of_states_mass_mₑ": 3.3, "effective_density_of_valence_states_at_300_K_per_cm3": 1.5e+20, "valence_top_at": "Γ", "distance_to_the_next_valence_band_eV": 0.34}, "ground_state": {"method": "r²SCAN", "program": "dft", "energy_above_hull_meV_per_atom": 7, "magnetic_order": "none"}, "notes_on_the_results": {"notes": ["HSE06 puts the conduction bottom near k = (0, 0.43, 0.75), so the electrons' masses may differ from these.", "The gap of these bands, 0.98 eV, is well under HSE06's with spin–orbit coupling, 2.53, but HSE06 can overstate the gaps of such compounds, so either may be the nearer.", "The remaining notes are on the crystal's structure and ground state.", "The crystal lies 7 meV per atom above another structure of this formula, one from the Materials Project in space group Pbca.", "In our tests on compounds of Rh, Ir, Pd, Pt or Au with oxygen or a halogen, so narrow a gap in r²SCAN was typically 45 to 65% narrower than HSE06's, which may itself be too wide."], "on_the_method": {"known_error": "We have no test on bands as narrow as its holes', whose masses depend strongly on the functional, and whose real carriers often hop as small polarons."}}, "run_times": {"this_property": ["r²SCAN single point with band energies (10 atoms, 6×6×6 k-mesh, bands at 55 k-points): 8 s on 4 vCPUs (AMD EPYC).", "r²SCAN single point with band energies, 4 runs (10 atoms, 6×6×6 k-mesh): from 6 s (bands at 292 k-points) to 8 s (bands at 320 k-points) on 16 vCPUs (AMD EPYC), summing to 26 s.", "BoltzTraP2, band interpolation and Boltzmann transport (10 atoms, 8 bands, 568 irreducible k-points): 13 s on 4 vCPUs (AMD EPYC).", "Together these used 8.3 vCPU-minutes."]}}